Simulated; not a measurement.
{"formula": "Rb2WCl4F2", "space_group": "C2/m", "property": "Bader charges", "method": {"name": "r²SCAN+U+rVV10 (U = 3 eV on W), with Bader's analysis of the density", "program": "our DFT code", "known_error": "In our tests on over 100 crystals, our DFT code's and VASP's mean charges of an element differed by 0.01 e in the median, and by about 0.3 e at most, in perchlorates, where our DFT code's match a calculation with all the electrons."}, "notes": ["A Bader charge is not an oxidation state: in a salt it's usually smaller, and in an alloy it also counts how the atoms share the space.", "Our own script averages the atoms' charges, and gives any maximum of the density on a bond between two like atoms of a non-metal or metalloid to those atoms.", "The values leave out spin–orbit coupling.", "The remaining notes are on the crystal's structure and ground state.", "The magnetic orders were compared without spin–orbit coupling, which is strong on W, and can change which is lowest.", "r²SCAN+U+rVV10 can choose the wrong magnetic order, or give one to a crystal that really has none."], "caution": "The crystal's structure or ground state is in some doubt; see the notes after the results.", "structure": {"cell": {"a": 11.199, "b": 6.986, "c": 5.584, "beta": 101}, "sites": [["Rb", "4i", 0.3337, 0, 0.6771], ["W", "2a", 0, 0, 0], ["Cl", "8j", 0.0976, 0.2454, 0.8016], ["F", "4i", 0.1388, 0, 0.2683]], "relaxed_in": "r²SCAN+U+rVV10 (U = 3 eV on W)", "starting_structure": "a calculated one from the Alexandria database"}, "values": {"mean_charges_e": {"Rb": 0.89, "W": 2.37, "Cl": -0.67, "F": -0.74}, "mean_basin_volumes_Å3": {"Rb": 26.2, "W": 12.3, "Cl": 29.3, "F": 16.3}}, "ground_state": {"method": "r²SCAN+U+rVV10", "program": "our DFT code", "energy_above_hull_meV_per_atom": 6, "magnetic_order": "antiferromagnetic"}, "notes_on_the_results": {"notes": ["The remaining notes are on the crystal's structure and ground state.", "The gap in r²SCAN+U+rVV10 may be too narrow, but a U on Mo or W can also open a gap in a crystal that is really a metal."]}, "run_times": {"this_property": ["Our DFT code, r²SCAN+U+rVV10 single point with Bader charges (18 atoms, 96 k-points, spin-polarised): 1.9 min on 16 vCPUs (Intel Xeon)."]}}